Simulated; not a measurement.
{"formula": "CaSc2O4", "space_group": "Cmcm", "property": "point defect", "of": {"defect": "Li on Ca's site"}, "method": {"name": "DD-RSH-CAM supercell at one k-point, with the atoms held where r²SCAN left them after a search in PBEsol, and corrected for its size", "program": "VASP 6.6.1, with our DFT code for the band gap and the permittivities, and pydefect 0.10.1 for the correction", "known_error": "Four deep acceptors' levels were 0.4 to 1.2 eV deeper than measured."}, "notes": ["Charges from +1 to −1 were calculated, in a supercell of 98 atoms whose images lie 10.3 Å apart. There, at one mean-value k-point, away from Γ, VASP relaxed ten defect structures with PBEsol, and then, with r²SCAN, the best at each charge that the defect held. A relaxation stops, often at its first step in the second functional, once it is predicted to gain under 4 meV more in the first or 8 meV in the second, and that gain is counted. One that runs out of steps may have up to 50 meV left. The size correction (after Kumagai and Oba) uses a static permittivity of 18 to 23 by axis.", "This Li has no valence electron left to give once the defect's charge is −1, so at +1 the further holes are on the host's atoms. Only the nearest neighbours are listed, so longer bonds may be left out.", "In our tests on nine oxides of Zn, Cd or main-group metals, DD-RSH-CAM's gap was always wider than the measured one, by 0.7 eV on average. So this gap may be too wide, and levels may lie nearer one edge or both than is given.", "The remaining notes are on the crystal's structure and ground state.", "The gap in r²SCAN is typically 20 to 30% too narrow, by our tests."], "caution": "Some of these results are doubtful; see the notes after them.", "values": {"host_band_gap_eV": 5.91, "stable_charges": [1, -1], "further_charges_may_be_stable": true, "transition_levels": [{"charges": "+1/-1", "above_valence_band_eV": 1.66, "below_conduction_band_eV": 4.25}]}, "structure": {"cell": {"a": 3.111, "b": 10.277, "c": 10.363}, "sites": [["Ca", "4c", 0, 0.1121, 0.25], ["Sc", "8f", 0, 0.3663, 0.0724], ["O", "4a", 0, 0, 0], ["O", "4c", 0, 0.4505, 0.25], ["O", "8f", 0, 0.2657, 0.61]], "relaxed_in": "r²SCAN", "starting_structure": "a calculated one from the Alexandria database"}, "ground_state": {"method": "r²SCAN", "program": "our DFT code", "energy_above_hull_meV_per_atom": 16, "magnetic_order": "none"}, "notes_on_the_results": {"notes": ["VASP then ran DD-RSH-CAM on three of the defect's structures and on the perfect cell, with the atoms held. Those are the states that were stable in r²SCAN or might become so, and the hybrid hasn't tested any other charge. The valence-band top is the perfect cell's highest level, moved by r²SCAN's step from its k-point to the true top, and the gap of 5.9 eV is DD-RSH-CAM's by our DFT code. DD-RSH-CAM's share of exact exchange falls from 100% at short range to 24% at long range, which is the inverse of the crystal's electronic permittivity, and is half way between at 0.3 Å.", "As the Fermi level rises through the gap, the defect's charge goes from +1 to −1. (+1/−1) lies 1.66 eV above the valence-band top and 4.25 eV below the conduction-band bottom. It takes more than one electron at once, but there the charge 0 lies 0.04 eV higher, so near that a negative U isn't shown.", "Counting from the valence-band top, the study from r²SCAN's energies, in HSE06's gap of 4.5 eV, has (+1/0) unsettled at 0.66 eV; (0/−1) at 0.90 eV. That puts (0/−1) 3.59 eV below HSE06's conduction-band bottom. That study's energy at a charge of 0 isn't plain r²SCAN's, whose self-interaction tends to spread a carrier. The trapped hole's energy is taken from its orbital, as calculated in the same structure without that carrier.", "At a charge of −1, it has 5 O at 1.96 to 2.57 Å, where Ca had 6 O at 2.28 to 2.47 Å (of which 2 O are now 3.10 Å away), and lies 0.7 Å off the site. At a charge of +1, it has 6 O at 2.03 to 2.38 Å, where Ca had 6 O at 2.28 to 2.47 Å, and lies 0.3 Å off the site, and 2 O atoms have moved 0.8 Å towards the defect's site, and two O have formed a bond of 1.52 Å.", "At a charge of +1, DD-RSH-CAM leaves a force of 1.0 eV/Å, net of any in the perfect cell, on an atom, so that state might gain up to some tenths of an eV by relaxing. With self-interaction taken out, the study in r²SCAN traps a hole 0.90 eV from the valence-band top, at a charge of 0. Methods can differ by half an eV or more on such a carrier, even on one structure.", "The remaining notes are on the crystal's structure and ground state.", "The crystal lies 16 meV per atom above another structure of this formula, a measured one (COD 1528585) in space group Pnma."]}, "run_times": {"this_property": ["Our DFT code, r²SCAN DFPT permittivity and Born charges with their ground state (14 atoms, 80 k-points, further k-points of its own for the field's response): 12 s on 16 vCPUs (AMD EPYC).", "Our DFT code, RPA@r²SCAN dielectric matrix at one q-point with its ground state (14 atoms, 5 k-points, 691 empty bands, 150 eV screening cutoff): 11 s on 16 vCPUs (AMD EPYC).", "Our DFT code, DD-RSH-CAM single point (14 atoms, 48 k-points): 46 s on 16 vCPUs (AMD EPYC).", "Our DFT code, r²SCAN single point (14 atoms, 80 k-points): 13 s on 4 vCPUs (AMD EPYC).", "Our DFT code, HSE06 single point (14 atoms, 48 k-points): 42 s on 16 vCPUs (AMD EPYC).", "Our DFT code, r²SCAN single point with band energies (14 atoms, 108 k-points, bands at 4 k-points): 12 s on 4 vCPUs (AMD EPYC).", "Our DFT code, r²SCAN DFPT Γ-point phonons, permittivity and Born charges with their ground state (14 atoms, 80 k-points, further k-points of its own for the field's response): 26 s on 16 vCPUs (AMD EPYC).", "pydefect, finite-size charge corrections, 24 runs: 2 to 4 s each on 4 vCPUs (AMD EPYC), summing to 63 s.", "Its runs, timed or not, include those on the perfect crystal, and the semilocal search for the defect's structures."]}}